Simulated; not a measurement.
{"series": "Ions by the loss of OMe from Zr(OMe)X, in the gas", "what_changes": "the ligand X", "about": "These values are gathered from the members' own records, and the series may have further members that aren't given here. A pair of members is compared in the methods that have both. The methods disagree on it if two put it in opposite orders, each by more than any stated margin, and it's otherwise too close to tell if one is within that margin. Signs are counted likewise. A percentage is null where the mean size is within the margin. Agreement between methods doesn't show that they're right.", "quantities": [{"quantity": "the threshold at 0 K of dissociative attachment, with the electron on what is lost, in eV", "methods_and_checks": ["A threshold is the least energy that an electron has to bring for the parts at rest, with no barrier or resonance calculated, and a negative one means that the step gives out energy. Single points in PySCF, in a triple-zeta basis with diffuse functions (quadruple zeta for CCSD(T)), on ωB97X-D3(BJ) structures, with a shared spin–orbit shift and, unless the value is vertical, zero-point energy. A member may never have been made. Each ion has the lowest form that any start reached. Other isomers weren't searched for, and may lie lower. Thresholds of attachment aren't checked against measurements."], "members": [{"member": "e⁻ + Zr(MeCp)(OMe) → Zr(MeCp) + OCH3⁻ (X = MeCp, methylcyclopentadienyl)", "note": "The methods disagree on the spin of Zr(MeCp): the doublet is lower in B2GP-PLYP-D3(BJ), by up to 0.07 eV. The relaxed Zr(MeCp) is taken as the quartet in every method. In B2GP-PLYP-D3(BJ), Zr(MeCp) slid away from the electronic state that it started in.", "ωB97M-V": 3.72, "PBE0-D3(BJ)": 3.57, "r²SCAN-D4": 3.59, "B2GP-PLYP-D3(BJ)": 4.03, "CCSD(T)": 3.85}, {"member": "e⁻ + ZrMe(OMe) → ZrMe + OCH3⁻ (X = Me)", "note": "The methods disagree on the spin of ZrMe(OMe): the singlet is lower in ωB97M-V, by up to 0.04 eV. The relaxed ZrMe(OMe) is taken as the triplet in every method. The methods disagree on the spin of ZrMe: the quartet is lower in PBE0-D3(BJ) and r²SCAN-D4, by up to 0.15 eV. The relaxed ZrMe is taken as the doublet in every method. Its own record has more doubts.", "ωB97M-V": 3.41, "PBE0-D3(BJ)": 3.56, "r²SCAN-D4": 3.52, "B2GP-PLYP-D3(BJ)": 3.59, "CCSD(T)": 3.44}, {"member": "e⁻ + ZrCl(OMe) → ZrCl + OCH3⁻ (X = Cl)", "note": "The singlet of ZrCl(OMe) lies too close to its triplet to be sure of its spin. The doublet of ZrCl lies too close to its quartet to be sure of its spin.", "ωB97M-V": 3.71, "PBE0-D3(BJ)": 3.64, "r²SCAN-D4": 3.6, "B2GP-PLYP-D3(BJ)": 3.89, "CCSD(T)": 3.91}, {"member": "e⁻ + Zr(OMe)2 → Zr(OMe) + OCH3⁻ (X = OMe, methoxo)", "note": "The methods disagree on the spin of Zr(OMe)2: the triplet is lower in PBE0-D3(BJ) and r²SCAN-D4, by up to 0.05 eV. The relaxed Zr(OMe)2 is taken as the singlet in every method. In ωB97M-V, Zr(OMe)2 is a mixture of spins (⟨S²⟩ is 0.52, against 0.00 for a pure singlet), and no energy is corrected for that. Its own record has more doubts.", "ωB97M-V": 3.39, "PBE0-D3(BJ)": 3.5, "r²SCAN-D4": 3.49, "B2GP-PLYP-D3(BJ)": 3.48, "CCSD(T)": 3.38}], "agreement": {"margin": 0.05, "all methods": {"on_each_member's_sign": {"agree": 4, "disagree": 0}, "on_each_pair's_order": {"agree": 3, "disagree": 1, "too_close_to_tell": 2}}, "PBE0-D3(BJ) against ωB97M-V": {"on_each_member's_sign": {"agree": 4, "disagree": 0}, "on_each_pair's_order": {"agree": 3, "disagree": 0, "too_close_to_tell": 3}, "mean_difference": 0.01, "mean_absolute_difference_as_percent_of_the_mean_size": 3.4, "mean_absolute_difference_in_changes_between_members_as_percent_of_their_mean_size": 83.7}, "r²SCAN-D4 against ωB97M-V": {"on_each_member's_sign": {"agree": 4, "disagree": 0}, "on_each_pair's_order": {"agree": 4, "disagree": 0, "too_close_to_tell": 2}, "mean_difference": -0.0075, "mean_absolute_difference_as_percent_of_the_mean_size": 3.2, "mean_absolute_difference_in_changes_between_members_as_percent_of_their_mean_size": 72.1}, "B2GP-PLYP-D3(BJ) against ωB97M-V": {"on_each_member's_sign": {"agree": 4, "disagree": 0}, "on_each_pair's_order": {"agree": 4, "disagree": 0, "too_close_to_tell": 2}, "mean_difference": 0.19, "mean_absolute_difference_as_percent_of_the_mean_size": 5.3, "mean_absolute_difference_in_changes_between_members_as_percent_of_their_mean_size": 51.2}, "CCSD(T) against ωB97M-V": {"on_each_member's_sign": {"agree": 4, "disagree": 0}, "on_each_pair's_order": {"agree": 4, "disagree": 0, "too_close_to_tell": 2}, "mean_difference": 0.0875, "mean_absolute_difference_as_percent_of_the_mean_size": 2.6, "mean_absolute_difference_in_changes_between_members_as_percent_of_their_mean_size": 56.6}}}, {"quantity": "the threshold at 0 K of dissociative ionisation, in eV", "methods_and_checks": ["A threshold is the least energy that an electron has to bring for the parts at rest, with no barrier or resonance calculated, and a negative one means that the step gives out energy. Single points in PySCF, in a triple-zeta basis with diffuse functions (quadruple zeta for CCSD(T)), on ωB97X-D3(BJ) structures, with a shared spin–orbit shift and, unless the value is vertical, zero-point energy. A member may never have been made. Each ion has the lowest form that any start reached. Other isomers weren't searched for, and may lie lower. The check that follows covers only the members that are marked as within it. On 16 measured thresholds of dissociative ionisation (of halomethanes, three hydrides and three carbonyls), ωB97M-V is off by a mean of 0.25 eV (2.1%), which passes the limit of 3% that was set beforehand, as do its trends."], "members": [{"member": "e⁻ + Zr(MeCp)(OMe) → Zr(MeCp)⁺ + OCH3 + 2 e⁻ (X = MeCp, methylcyclopentadienyl)", "ωB97M-V": 10.42, "PBE0-D3(BJ)": 10.3, "r²SCAN-D4": 10.34, "B2GP-PLYP-D3(BJ)": 10.63, "CCSD(T)": 10.72}, {"member": "e⁻ + ZrMe(OMe) → ZrMe⁺ + OCH3 + 2 e⁻ (X = Me)", "note": "The methods disagree on the spin of ZrMe(OMe): the singlet is lower in ωB97M-V, by up to 0.04 eV. The relaxed ZrMe(OMe) is taken as the triplet in every method.", "ωB97M-V": 11.08, "PBE0-D3(BJ)": 11.02, "r²SCAN-D4": 11.05, "B2GP-PLYP-D3(BJ)": 11.18, "CCSD(T)": 11.26}, {"member": "e⁻ + ZrCl(OMe) → ZrCl⁺ + OCH3 + 2 e⁻ (X = Cl)", "note": "The singlet of ZrCl(OMe) lies too close to its triplet to be sure of its spin.", "ωB97M-V": 11.7, "PBE0-D3(BJ)": 11.64, "r²SCAN-D4": 11.66, "B2GP-PLYP-D3(BJ)": 11.85, "CCSD(T)": 11.93}, {"member": "e⁻ + Zr(OMe)2 → Zr(OMe)⁺ + OCH3 + 2 e⁻ (X = OMe, methoxo)", "note": "The methods disagree on the spin of Zr(OMe)2: the triplet is lower in PBE0-D3(BJ) and r²SCAN-D4, by up to 0.05 eV. The relaxed Zr(OMe)2 is taken as the singlet in every method. In ωB97M-V, Zr(OMe)2 is a mixture of spins (⟨S²⟩ is 0.52, against 0.00 for a pure singlet), and no energy is corrected for that.", "ωB97M-V": 10.86, "PBE0-D3(BJ)": 10.65, "r²SCAN-D4": 10.63, "B2GP-PLYP-D3(BJ)": 10.87, "CCSD(T)": 11.05}], "agreement": {"margin": 0.05, "all methods": {"on_each_member's_sign": {"agree": 4, "disagree": 0}, "on_each_pair's_order": {"agree": 6, "disagree": 0}}, "PBE0-D3(BJ) against ωB97M-V": {"on_each_member's_sign": {"agree": 4, "disagree": 0}, "on_each_pair's_order": {"agree": 6, "disagree": 0}, "mean_difference": -0.112, "mean_absolute_difference_as_percent_of_the_mean_size": 1.0, "mean_absolute_difference_in_changes_between_members_as_percent_of_their_mean_size": 12.6}, "r²SCAN-D4 against ωB97M-V": {"on_each_member's_sign": {"agree": 4, "disagree": 0}, "on_each_pair's_order": {"agree": 6, "disagree": 0}, "mean_difference": -0.095, "mean_absolute_difference_as_percent_of_the_mean_size": 0.9, "mean_absolute_difference_in_changes_between_members_as_percent_of_their_mean_size": 15.8}, "B2GP-PLYP-D3(BJ) against ωB97M-V": {"on_each_member's_sign": {"agree": 4, "disagree": 0}, "on_each_pair's_order": {"agree": 6, "disagree": 0}, "mean_difference": 0.118, "mean_absolute_difference_as_percent_of_the_mean_size": 1.1, "mean_absolute_difference_in_changes_between_members_as_percent_of_their_mean_size": 16.0}, "CCSD(T) against ωB97M-V": {"on_each_member's_sign": {"agree": 4, "disagree": 0}, "on_each_pair's_order": {"agree": 6, "disagree": 0}, "mean_difference": 0.225, "mean_absolute_difference_as_percent_of_the_mean_size": 2.0, "mean_absolute_difference_in_changes_between_members_as_percent_of_their_mean_size": 9.9}}}, {"quantity": "the threshold at 0 K of dissociative attachment, with the electron on what remains, in eV", "methods_and_checks": ["A threshold is the least energy that an electron has to bring for the parts at rest, with no barrier or resonance calculated, and a negative one means that the step gives out energy. Single points in PySCF, in a triple-zeta basis with diffuse functions (quadruple zeta for CCSD(T)), on ωB97X-D3(BJ) structures, with a shared spin–orbit shift and, unless the value is vertical, zero-point energy. A member may never have been made. Each ion has the lowest form that any start reached. Other isomers weren't searched for, and may lie lower. Thresholds of attachment aren't checked against measurements."], "members": [{"member": "e⁻ + Zr(MeCp)(OMe) → Zr(MeCp)⁻ + OCH3 (X = MeCp, methylcyclopentadienyl)", "note": "In ωB97M-V, Zr(MeCp)⁻ is a mixture of spins (⟨S²⟩ is 2.19, against 2.00 for a pure triplet), and no energy is corrected for that.", "ωB97M-V": 4.53, "PBE0-D3(BJ)": 4.33, "r²SCAN-D4": 4.33, "B2GP-PLYP-D3(BJ)": 4.73, "CCSD(T)": 4.5}, {"member": "e⁻ + ZrMe(OMe) → ZrMe⁻ + OCH3 (X = Me)", "note": "The methods disagree on the spin of ZrMe(OMe): the singlet is lower in ωB97M-V, by up to 0.04 eV. The relaxed ZrMe(OMe) is taken as the triplet in every method. In the reference determinant of B2GP-PLYP-D3(BJ), ZrMe⁻ is a mixture of spins (⟨S²⟩ is 2.21, against 2.00 for a pure triplet), which makes B2GP-PLYP-D3(BJ) less sure.", "ωB97M-V": 4.25, "PBE0-D3(BJ)": 4.24, "r²SCAN-D4": 4.21, "B2GP-PLYP-D3(BJ)": 4.49, "CCSD(T)": 4.29}, {"member": "e⁻ + ZrCl(OMe) → ZrCl⁻ + OCH3 (X = Cl)", "note": "The singlet of ZrCl(OMe) lies too close to its triplet to be sure of its spin. In the reference determinant of B2GP-PLYP-D3(BJ), ZrCl⁻ is a mixture of spins (⟨S²⟩ is 2.22, against 2.00 for a pure triplet), which makes B2GP-PLYP-D3(BJ) less sure.", "ωB97M-V": 4.05, "PBE0-D3(BJ)": 4.07, "r²SCAN-D4": 4.09, "B2GP-PLYP-D3(BJ)": 4.32, "CCSD(T)": 4.15}, {"member": "e⁻ + Zr(OMe)2 → Zr(OMe)⁻ + OCH3 (X = OMe, methoxo)", "note": "The methods disagree on the spin of Zr(OMe)2: the triplet is lower in PBE0-D3(BJ) and r²SCAN-D4, by up to 0.05 eV. The relaxed Zr(OMe)2 is taken as the singlet in every method. In ωB97M-V, Zr(OMe)2 is a mixture of spins (⟨S²⟩ is 0.52, against 0.00 for a pure singlet), and no energy is corrected for that. Its own record has more doubts.", "ωB97M-V": 4.51, "PBE0-D3(BJ)": 4.35, "r²SCAN-D4": 4.37, "B2GP-PLYP-D3(BJ)": 4.75, "CCSD(T)": 4.59}], "agreement": {"margin": 0.05, "all methods": {"on_each_member's_sign": {"agree": 4, "disagree": 0}, "on_each_pair's_order": {"agree": 5, "disagree": 0, "too_close_to_tell": 1}}, "PBE0-D3(BJ) against ωB97M-V": {"on_each_member's_sign": {"agree": 4, "disagree": 0}, "on_each_pair's_order": {"agree": 5, "disagree": 0, "too_close_to_tell": 1}, "mean_difference": -0.0875, "mean_absolute_difference_as_percent_of_the_mean_size": 2.2, "mean_absolute_difference_in_changes_between_members_as_percent_of_their_mean_size": 47.6}, "r²SCAN-D4 against ωB97M-V": {"on_each_member's_sign": {"agree": 4, "disagree": 0}, "on_each_pair's_order": {"agree": 5, "disagree": 0, "too_close_to_tell": 1}, "mean_difference": -0.085, "mean_absolute_difference_as_percent_of_the_mean_size": 2.4, "mean_absolute_difference_in_changes_between_members_as_percent_of_their_mean_size": 48.2}, "B2GP-PLYP-D3(BJ) against ωB97M-V": {"on_each_member's_sign": {"agree": 4, "disagree": 0}, "on_each_pair's_order": {"agree": 5, "disagree": 0, "too_close_to_tell": 1}, "mean_difference": 0.238, "mean_absolute_difference_as_percent_of_the_mean_size": 5.5, "mean_absolute_difference_in_changes_between_members_as_percent_of_their_mean_size": 12.4}, "CCSD(T) against ωB97M-V": {"on_each_member's_sign": {"agree": 4, "disagree": 0}, "on_each_pair's_order": {"agree": 5, "disagree": 0, "too_close_to_tell": 1}, "mean_difference": 0.0475, "mean_absolute_difference_as_percent_of_the_mean_size": 1.4, "mean_absolute_difference_in_changes_between_members_as_percent_of_their_mean_size": 25.3}}}]}